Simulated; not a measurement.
{"formula": "CaH4C4O6", "space_group": "C222_1", "property": "orbital make-up of the electronic states", "method": {"name": "r²SCAN, with Löwdin's projections of the states", "program": "our DFT code", "known_error": "In our tests on 61 crystals, our DFT code and VASP agreed within 0.05 eV on a centre and 1 point on a share nine times in ten, but another choice of orbitals often changes a share by 10 to 60% of itself, and typically moves a centre by 0.1 eV, or by 0.3 for an early metal's d and 0.7 for a metal's p."}, "notes": ["Our DFT code projects the states on free atoms' orbitals, made orthogonal by Löwdin's method, and our own script averages over energy, so counts and shares are approximate.", "A shell's centre is the mean energy of the middle 80% of its filled states, over all its element's atoms, and its marks are the means around their 10% and 90% points. Its count includes its share of the bonds, so a formally empty shell has one too.", "What a shell has below the lowest energy that is counted, as in the 2s bands of N, O and F, is left out, so its count can be short.", "Energies are from the valence-band top, and states are counted down to −12 eV. A shell may have gaps between its marks, so its centre is a mean and needn't be a level. Weight in a distant band can pull a mark far out, and the centre too.", "The shares of the highest filled and the lowest empty state are means over any states that are degenerate with them. Those within 0.3 eV can differ, since a flatter band nearby can outweigh that state.", "The rest of the states lies in shells that aren't named, such as most elements' outer s, or in no orbital, as between the atoms. Most metals' empty p shells aren't projected on, so their neighbours' counts and shares take in part of that weight.", "The empty d shell of Ca is projected on for the shares, and not for the counts.", "The d shell of Ca is wide enough to take in part of the neighbours' states, so its weight in the filled states can be too high.", "The remaining notes are on the crystal's structure and ground state.", "The gap in r²SCAN is typically 20 to 30% too narrow, by our tests."], "values": {"filled_shells": {"H 1s": {"electrons_per_atom": 0.5, "centre_eV": -5.6, "lower_mark_eV": -9.9, "upper_mark_eV": -1.0}, "C 2p": {"electrons_per_atom": 2.2, "centre_eV": -5.56, "lower_mark_eV": -9.0, "upper_mark_eV": -1.4}, "O 2p": {"electrons_per_atom": 4.8, "centre_eV": -3.06, "lower_mark_eV": -7.3, "upper_mark_eV": -0.4}}, "shares_within_0.3_eV_of_the_valence_band_top_percent": {"O 2p": 80, "C 2p": 15, "H 1s": 1, "Ca 3d": 1, "the rest": 3}, "shares_within_0.3_eV_of_the_conduction_band_bottom_percent": {"C 2p": 54, "O 2p": 31, "Ca 3d": 5, "H 1s": 4, "the rest": 7}, "shares_of_the_highest_filled_state_percent": {"O 2p": 78, "C 2p": 18, "H 1s": 1, "the rest": 3}, "shares_of_the_lowest_empty_state_percent": {"C 2p": 52, "O 2p": 28, "Ca 3d": 9, "H 1s": 5, "the rest": 6}}, "structure": {"cell": {"a": 7.64, "b": 9.894, "c": 7.206}, "sites": [["Ca", "4b", 0, 0.0883, 0.25], ["H", "8c", -0.0043, 0.3828, 0.5421], ["H", "8c", 0.1597, 0.4502, 0.2614], ["C", "8c", 0.0681, 0.3623, 0.6702], ["C", "8c", 0.1571, 0.2253, 0.6462], ["O", "8c", 0.0679, 0.1323, 0.5738], ["O", "8c", 0.1873, 0.2856, 0.2021], ["O", "8c", 0.2002, 0.4588, 0.7019]], "relaxed_in": "r²SCAN", "starting_structure": "a measured one from the Crystallography Open Database"}, "ground_state": {"method": "r²SCAN", "program": "our DFT code", "energy_above_hull_meV_per_atom": 137, "magnetic_order": "none"}, "run_times": {"this_property": ["Our DFT code, r²SCAN single point with density of states, 2 runs (30 atoms, 4×4×4 k-mesh, 648-point k-mesh for the density of states): 45 to 46 s each on 16 vCPUs (AMD EPYC).", "Of these, the runs added for the analysis of the shells (methods run: r²SCAN) used 12 vCPU-minutes.", "Of these, the runs added for the analysis of the band edges (methods run: r²SCAN) used 12 vCPU-minutes.", "A calculation may also rest on runs that weren't added for it."]}}